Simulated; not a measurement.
{"formula": "Eu3Pt7B2", "space_group": "R-3m", "property": "plasma frequency and Fermi velocity", "method": {"name": "r²SCAN", "program": "The DFT code and BoltzTraP2 26.3.1", "known_error": "In our tests on 28 metals, its plasma frequencies missed the measured ones by 13% in the median and were mostly too high, most of all in the magnets Fe and FeSn, at 1.7 and 2.6 times the measured."}, "notes": ["BoltzTraP2 interpolated the bands from 2238 irreducible k-points. The sums over the Fermi surface are at 300 K, without spin–orbit coupling. The plasma frequency is Drude's, unscreened. All electrons are taken to have one mean free path λ, which isn't calculated. Correlations that make electrons heavier are left out.", "These are the figures of the magnetic order that is given, and can change much with that order.", "The remaining notes are on the crystal's structure and ground state.", "r²SCAN puts Eu's filled 4f levels too high, which narrows the gap of a compound of divalent Eu or closes it, and its volume can be 5% too small.", "r²SCAN can choose the wrong magnetic order in a metal."], "caution": "The crystal's structure or ground state is in some doubt; see the notes after the results.", "values": {"plasma_frequency_eV": 2.57, "rms_fermi_velocity_1e5_m_per_s": 3.05, "resistivity_times_mean_free_path_1e-16_ohm_m2": 32.0, "lowest_plasma_frequency_eV": 2.04, "highest_plasma_frequency_eV": 3.39, "resistivity_times_mean_free_path_along_best_axis_1e-16_ohm_m2": 20.1, "resistivity_times_mean_free_path_along_worst_axis_1e-16_ohm_m2": 45.4, "spin_polarisation_of_current_percent": -56}, "structure": {"cell": {"a": 5.549, "c": 22.975}, "sites": [["Eu", "3a", 0, 0, 0], ["Eu", "6c", 0, 0, 0.1439], ["Pt", "3b", 0, 0, 0.5], ["Pt", "18h", 0.1655, 0.8345, 0.3988], ["B", "6c", 0, 0, 0.3311]], "relaxed_in": "r²SCAN", "starting_structure": "a measured one from the Crystallography Open Database"}, "ground_state": {"method": "r²SCAN", "program": "dft", "energy_above_hull_meV_per_atom": 0, "magnetic_order": "ferromagnetic"}, "notes_on_the_results": {"notes": ["The plasma frequency is 2.04 eV in the ab plane and 3.39 along c, with a root mean square of 2.57.", "The resistivity times λ is 45.4 × 10⁻¹⁶ Ω m² in the ab plane and 20.1 along c, with a harmonic mean of 32.0.", "The mean plasma frequency is 1.20 eV for the majority spin and 2.27 eV for the minority spin, which add in squares. In these sums the two spins have 0.37 and 0.10 states per eV and atom, with root-mean-square velocities of 1.60 and 5.90 × 10⁵ m/s. With one relaxation time, the current's spin polarisation is 56%, in favour of the minority spin.", "The remaining notes are on the crystal's structure and ground state.", "Spin–orbit coupling takes the ground state's density of states at the Fermi level from 0.56 to 1.15 per eV per atom. So large a change may come from a sharp peak, and is then unreliable."]}, "run_times": {"this_property": ["r²SCAN single point with band energies, 16 runs (12 atoms, 784 k-points, spin-polarised): from 32 s (bands at 132 k-points) to 70 s (bands at 373 k-points) on 16 vCPUs (AMD EPYC), summing to 14 min.", "BoltzTraP2, band interpolation and Boltzmann transport, 5 runs (12 atoms, 31 bands): from 20 s (48 irreducible k-points) to 71 s (2,238 irreducible k-points) on 4 vCPUs (AMD EPYC), summing to 2.7 min.", "Together these used 4.0 vCPU-hours."]}}